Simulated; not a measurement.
{"material": "Ti₂Pd₃ on 6H-SiC(0001)", "family": "contacts to silicon carbide", "design": {"semiconductor": "6H-SiC", "face": "(0001)", "contact": "Ti2Pd3"}, "name": "Ti₂Pd₃ on 6H-SiC(0001)", "semiconductor": "6H-SiC", "semiconductor_face": "(0001)", "contact": "Ti2Pd3", "contact_structure": "relaxed from COD 1522188", "contact_space_group": "Cmcm", "spin": "none, so any magnetic order is left out", "terminating_element": null, "segregated_element": null, "method": "Periodic cells of alternating semiconductor and contact, each with two interfaces and its own orientation of the contact, which takes the strain. The learned potential PET-MAD chose each cell's endings and arrangement. Our DFT code then relaxed all but the semiconductor's middle in r²SCAN (PAW, 480 eV). A barrier joins r²SCAN's Fermi level to the bulk's HSE06 band edges through the electrostatic potential in that middle, with spin–orbit coupling in the valence edge. It is the named face's, and the interface energy is the mean of that face's and the opposite one's. The interface energy is against the bulk semiconductor and the strained contact, whose strain energy is the learned potential's, at the chemical potentials given, which are in the middle of any range that is left free, and against the pure element for any added atoms. That with no reservoir has each cell at the potentials that favour it least, of those that the two crystals allow. A relaxation has settled once its forces are under 0.12 eV/Å and the next step promises under 0.03 eV, or once they are under 0.35 eV/Å and two steps have gained under 0.03 eV.", "check_against_measurements": {"summary": "This method failed its comparison with measurements on such contacts. Against 8 published barriers of cleanly laid or reacted contacts on bare 6H-SiC, it was 0.39 eV off (root mean square), and 0.18 eV too high on average. Seven more, on oxygen-covered 3C-SiC, were 0.71 eV too low. Over all 15, the difference between two contacts was 0.51 eV off, which is worse than the 0.41 eV of predicting none, and had the right sign in only 12 of 23 pairs that differ by 0.2 eV or more. Most compounds, and interface energies, are unchecked. The calculated gaps are 0.11 to 0.14 eV under the measured ones in Hara's thesis (Kyoto University). So these values are this method's, and aren't known to be a real contact's.", "properties": {}}, "notes": ["with one cell, the barrier is that of the arrangement found, and another search could give a different one", "on this polar face the barrier is rough, as the potential's slope in the semiconductor's middle is followed in a straight line to the face", "every interface is clean and at 0 K; the search lets the outer 3 to 4 Å of each crystal mix, which for a reactive metal can take up most or all of the contact, as that may be only 11 Å thick", "the search is short and can miss the lowest arrangement, and the barriers have no image lowering or band bending", "the k-mesh is shifted to leave out the zone's centre, so states at a band's very edge aren't sampled; a negative barrier means that the Fermi level lies in the band, and its size is rough", "VASP supplied the band edges' small steps from the k-mesh to the true extrema, and the spin–orbit shift", "the search could add or remove outer atoms, so the element that meets the contact needn't be the one that usually ends this face"], "caution": "Some of these results are doubtful; see the notes after them.", "electron_barrier_eV": 1.24, "hole_barrier_eV": 1.67, "hse06_band_gap_eV": 2.91, "interface_energy_J_per_m2": 1.39, "interface_energy_with_no_reservoir_J_per_m2": 2.02, "values_are": "means over the cells", "cells_without_a_result": 0, "barrier_standard_error_eV": 0.27, "barrier_standard_error_is": "from the 0.27 eV by which such a contact's cells usually scatter", "chemical_potentials_against_the_elements_eV": {"Si": -0.36, "C": -0.36, "Ti": -0.79, "Pd": -0.52}, "cells": [{"contact_face": "(110)", "contact_strains_percent": [6.3, 0.4], "area_angstrom2": 73.8, "formula": "C72Pd35Si81Ti20", "electron_barrier_eV": 1.24, "hole_barrier_eV": 1.67, "interface_energy_J_per_m2": 1.39, "rough_electron_barrier_at_the_opposite_face_eV": 1.26, "k_mesh": [4, 4, 1], "largest_force_eV_per_angstrom": 0.04, "relaxation_settled": true, "thickest_mixed_layer_angstrom": 0.3, "contact_atoms": 55, "contact_atoms_over_3.6_angstrom_from_the_semiconductors": 30, "structure_from_the_learned_potential": {"lattice_angstrom": [[9.23, 0.0, 0.0], [-4.615, 7.993, 0.0], [4.57, -1.875, 34.005]], "species": ["Pd", "Pd", "Ti", "Ti", "Pd", "Pd", "Pd", "Ti", "Pd", "Pd", "Pd", "Pd", "Pd", "Ti", "Si", "Si", "Si", "Si", "Si", "Si", "Si", "Si", "C", "C", "C", "C", "C", "C", "C", "C", "C", "Si", "Si", "Si", "Si", "Si", "Si", "Si", "Si", "Si", "C", "C", "C", "C", "C", "C", "C", "C", "C", "Si", "Si", "Si", "Si", "Si", "Si", "Si", "Si", "Si", "C", "C", "C", "C", "C", "C", "C", "C", "C", "Si", "Si", "Si", "Si", "Si", "Si", "Si", "Si", "Si", "C", "C", "C", "C", "C", "C", "C", "C", "C", "Si", "Si", "Si", "Si", "Si", "Si", "Si", "Si", "Si", "C", "C", "C", "C", "C", "C", "C", "C", "C", "Si", "Si", "Si", "Si", "Si", "Si", "Si", "Si", "Si", "C", "C", "C", "C", "C", "C", "C", "C", "C", "Si", "Si", "Si", "Si", "Si", "Si", "Si", "Si", "Si", "C", "C", "C", "C", "C", "C", "C", "C", "C", "Si", "Si", "Si", "Si", "Si", "Si", "Si", "Si", "Si", "C", "C", "C", "C", "C", "C", "C", "C", "C", "Si", "Si", "Si", "Si", "Si", "Si", "Si", "Si", "Si", "Pd", "Pd", "Ti", "Si", "Ti", "Pd", "Pd", "Pd", "Pd", "Pd", "Ti", "Ti", "Pd", "Pd", "Pd", "Ti", "Ti", "Pd", "Pd", "Pd", "Ti", "Ti", "Pd", "Pd", "Ti", "Ti", "Pd", "Pd", "Pd", "Pd", "Ti", "Ti", "Pd", "Pd", "Ti", "Ti", "Pd", "Pd", "Pd", "Pd", "Ti", "Ti"], "cartesian_positions_angstrom": [[1.949, 2.889, -12.84], [-0.337, 6.911, -13.248], [4.224, 1.644, -13.322], [1.98, 5.474, -13.342], [4.602, 4.427, -12.687], [7.182, 3.033, -11.766], [4.684, 7.366, -11.764], [-2.435, 5.698, -11.521], [1.369, 7.891, -11.288], [2.834, 0.357, -11.327], [0.188, 4.924, -11.338], [2.885, 5.428, -10.864], [4.608, 2.447, -10.853], [0.031, 1.795, -10.131], [-0.298, 6.926, -9.928], [4.919, 4.617, -9.853], [6.584, 1.693, -9.73], [3.221, 7.512, -9.73], [-3.276, 7.369, -9.673], [-1.416, 4.141, -9.676], [1.469, 4.0, -9.623], [2.656, 1.933, -9.618], [-0.044, 7.078, -7.984], [4.656, 4.463, -7.934], [6.17, 1.766, -7.873], [3.075, 7.124, -7.872], [-3.1, 7.123, -7.827], [0.006, 1.781, -7.858], [-1.534, 4.41, -7.828], [1.538, 4.421, -7.807], [3.06, 1.786, -7.804], [4.63, 2.676, -7.287], [3.095, 5.334, -7.287], [1.508, 7.975, -7.293], [-0.001, 5.324, -7.25], [-1.542, 7.993, -7.249], [-3.067, 5.334, -7.239], [-0.016, 0.039, -7.211], [-1.513, 2.631, -7.21], [1.504, 2.645, -7.167], [-0.007, 0.001, -5.325], [7.688, 2.657, -5.324], [6.156, 5.33, -5.347], [-1.535, 7.988, -5.353], [1.535, 2.662, -5.298], [-0.003, 5.335, -5.353], [1.521, 7.983, -5.378], [4.62, 2.673, -5.372], [3.085, 5.329, -5.372], [3.07, 7.102, -4.727], [6.146, 1.771, -4.727], [4.616, 4.442, -4.725], [-3.079, 7.106, -4.717], [-0.004, 1.773, -4.7], [-1.538, 4.438, -4.717], [-0.003, 7.104, -4.719], [3.084, 1.778, -4.721], [1.543, 4.445, -4.721], [3.077, 7.105, -2.831], [6.153, 1.776, -2.831], [4.615, 4.441, -2.831], [-3.077, 7.105, -2.831], [0.0, 1.776, -2.831], [-1.538, 4.441, -2.831], [0.0, 7.105, -2.831], [3.077, 1.776, -2.831], [1.538, 4.441, -2.831], [1.538, 6.217, -2.204], [4.615, 0.888, -2.204], [3.077, 3.553, -2.204], [4.615, 6.217, -2.204], [7.692, 0.888, -2.204], [6.153, 3.553, -2.204], [-1.538, 6.217, -2.204], [1.538, 0.888, -2.204], [0.0, 3.553, -2.204], [1.538, 6.217, -0.317], [4.615, 0.888, -0.317], [3.077, 3.553, -0.317], [4.615, 6.217, -0.317], [7.692, 0.888, -0.317], [6.153, 3.553, -0.317], [-1.538, 6.217, -0.317], [1.538, 0.888, -0.317], [0.0, 3.553, -0.317], [0.0, 0.0, 0.314], [7.692, 2.664, 0.314], [6.153, 5.329, 0.314], [-1.538, 7.993, 0.314], [1.538, 2.664, 0.314], [0.0, 5.329, 0.314], [1.538, 7.993, 0.314], [4.615, 2.664, 0.314], [3.077, 5.329, 0.314], [0.0, 0.0, 2.206], [7.692, 2.664, 2.206], [6.153, 5.329, 2.206], [-1.538, 7.993, 2.206], [1.538, 2.664, 2.206], [0.0, 5.329, 2.206], [1.538, 7.993, 2.206], [4.615, 2.664, 2.206], [3.077, 5.329, 2.206], [1.538, 6.217, 2.831], [4.615, 0.888, 2.831], [3.077, 3.553, 2.831], [4.615, 6.217, 2.831], [7.692, 0.888, 2.831], [6.153, 3.553, 2.831], [-1.538, 6.217, 2.831], [1.538, 0.888, 2.831], [0.0, 3.553, 2.831], [1.539, 6.218, 4.726], [4.616, 0.883, 4.722], [3.072, 3.556, 4.721], [4.614, 6.222, 4.716], [7.694, 0.885, 4.715], [6.158, 3.556, 4.725], [-1.536, 6.216, 4.728], [1.536, 0.886, 4.716], [-0.0, 3.554, 4.726], [3.077, 7.106, 5.349], [6.159, 1.771, 5.335], [4.613, 4.448, 5.334], [-3.078, 7.106, 5.344], [-0.0, 1.773, 5.341], [-1.53, 4.445, 5.364], [0.002, 7.099, 5.362], [3.072, 1.773, 5.334], [1.533, 4.447, 5.358], [6.159, 1.771, 7.215], [3.07, 1.773, 7.213], [4.613, 4.453, 7.213], [-0.002, 1.771, 7.229], [-3.08, 7.107, 7.235], [3.073, 7.106, 7.242], [1.532, 4.452, 7.266], [0.003, 7.1, 7.275], [-1.526, 4.45, 7.279], [4.616, 2.67, 7.793], [6.141, 5.334, 7.863], [7.69, 2.653, 7.856], [1.535, 2.664, 7.848], [-1.544, 7.996, 7.862], [4.61, 7.99, 7.868], [1.542, 8.001, 7.877], [3.083, 5.332, 7.871], [0.012, 5.338, 7.944], [4.618, 2.677, 9.649], [6.132, 5.326, 9.762], [1.53, 2.666, 9.733], [7.682, 2.644, 9.752], [-1.544, 7.992, 9.76], [4.603, 7.986, 9.763], [6.152, 0.02, 9.785], [3.088, 5.325, 9.771], [0.02, 5.342, 9.96], [3.11, 1.812, 10.322], [-1.58, 4.413, 10.374], [0.003, 1.789, 10.41], [-3.063, 7.089, 10.429], [4.611, 4.4, 10.417], [6.112, 1.808, 10.39], [3.05, 7.09, 10.445], [1.622, 4.39, 10.486], [-0.002, 7.203, 10.511], [0.043, -0.034, 12.235], [4.985, 2.761, 12.423], [0.03, 5.314, 12.514], [6.952, 3.964, 12.642], [2.334, 1.235, 12.681], [-0.139, 2.624, 12.787], [-2.34, 6.52, 12.874], [4.675, 0.035, 12.89], [2.418, 6.673, 12.781], [2.434, 3.929, 12.809], [4.627, 5.434, 13.362], [7.054, 1.212, 13.494], [-1.375, 4.499, 14.755], [0.914, 0.419, 14.775], [3.452, 1.923, 14.805], [1.091, 3.223, 14.94], [-1.161, 7.249, 15.118], [1.039, 5.852, 14.947], [3.515, 4.614, 15.535], [5.74, 0.585, 15.72], [3.415, 7.226, 15.705], [5.73, 3.243, 15.653], [5.968, 6.034, 16.464], [8.202, 2.006, 16.272], [1.79, 0.944, 17.054], [-0.532, 4.991, 17.106], [-0.772, 7.497, 17.766], [1.606, 3.535, 17.311], [1.808, 6.369, 17.603], [4.153, 2.287, 17.541], [3.97, 4.882, 18.211], [6.334, 0.938, 18.429], [4.276, 7.75, 18.094], [6.594, 3.713, 18.071], [-2.743, 6.341, 19.136], [-0.295, 2.42, 18.829], [1.706, 0.869, 19.661], [-0.661, 4.926, 19.684], [1.952, 3.732, 19.921], [-0.507, 7.629, 20.527], [1.687, 6.287, 20.155], [4.039, 2.21, 20.124]]}, "structure_relaxed_in_r2scan": {"lattice_angstrom": [[9.23, 0.0, 0.0], [-4.615, 7.993, 0.0], [4.608, -1.973, 33.594]], "species": ["Pd", "Pd", "Ti", "Ti", "Pd", "Pd", "Pd", "Ti", "Pd", "Pd", "Pd", "Pd", "Pd", "Ti", "Si", "Si", "Si", "Si", "Si", "Si", "Si", "Si", "C", "C", "C", "C", "C", "C", "C", "C", "C", "Si", "Si", "Si", "Si", "Si", "Si", "Si", "Si", "Si", "C", "C", "C", "C", "C", "C", "C", "C", "C", "Si", "Si", "Si", "Si", "Si", "Si", "Si", "Si", "Si", "C", "C", "C", "C", "C", "C", "C", "C", "C", "Si", "Si", "Si", "Si", "Si", "Si", "Si", "Si", "Si", "C", "C", "C", "C", "C", "C", "C", "C", "C", "Si", "Si", "Si", "Si", "Si", "Si", "Si", "Si", "Si", "C", "C", "C", "C", "C", "C", "C", "C", "C", "Si", "Si", "Si", "Si", "Si", "Si", "Si", "Si", "Si", "C", "C", "C", "C", "C", "C", "C", "C", "C", "Si", "Si", "Si", "Si", "Si", "Si", "Si", "Si", "Si", "C", "C", "C", "C", "C", "C", "C", "C", "C", "Si", "Si", "Si", "Si", "Si", "Si", "Si", "Si", "Si", "C", "C", "C", "C", "C", "C", "C", "C", "C", "Si", "Si", "Si", "Si", "Si", "Si", "Si", "Si", "Si", "Pd", "Pd", "Ti", "Si", "Ti", "Pd", "Pd", "Pd", "Pd", "Pd", "Ti", "Ti", "Pd", "Pd", "Pd", "Ti", "Ti", "Pd", "Pd", "Pd", "Ti", "Ti", "Pd", "Pd", "Ti", "Ti", "Pd", "Pd", "Pd", "Pd", "Ti", "Ti", "Pd", "Pd", "Ti", "Ti", "Pd", "Pd", "Pd", "Pd", "Ti", "Ti"], "cartesian_positions_angstrom": [[1.406, 2.617, -12.694], [-0.506, 6.819, -13.258], [3.919, 1.341, -13.605], [1.569, 5.409, -13.606], [3.664, 3.899, -13.089], [7.393, 3.142, -11.357], [4.878, 7.476, -11.366], [-3.614, 5.003, -11.561], [1.198, 7.803, -11.327], [2.814, 0.402, -11.252], [0.216, 4.907, -11.248], [2.902, 5.646, -11.156], [4.81, 2.364, -11.168], [0.145, 1.848, -10.078], [-0.3, 6.929, -9.815], [4.194, 4.198, -9.686], [6.528, 1.59, -9.747], [3.105, 7.526, -9.748], [-2.829, 6.885, -9.704], [-1.614, 4.774, -9.701], [1.713, 4.131, -9.656], [2.903, 2.079, -9.658], [-0.008, 7.1, -7.918], [4.579, 4.42, -7.849], [6.169, 1.772, -7.893], [3.079, 7.121, -7.894], [-3.078, 7.086, -7.856], [0.033, 1.796, -7.919], [-1.556, 4.451, -7.854], [1.533, 4.446, -7.813], [3.08, 1.768, -7.814], [4.624, 2.647, -7.228], [3.065, 5.346, -7.228], [1.532, 7.99, -7.262], [-0.006, 5.334, -7.236], [-1.536, 7.985, -7.237], [-3.105, 5.314, -7.224], [0.004, 0.031, -7.275], [-1.509, 2.654, -7.275], [1.53, 2.66, -7.202], [0.003, 0.006, -5.362], [7.698, 2.665, -5.362], [6.143, 5.323, -5.339], [-1.537, 7.988, -5.344], [1.542, 2.667, -5.319], [-0.004, 5.334, -5.343], [1.534, 7.991, -5.359], [4.625, 2.66, -5.337], [3.077, 5.34, -5.338], [3.08, 7.113, -4.723], [6.161, 1.776, -4.723], [4.611, 4.439, -4.714], [-3.081, 7.104, -4.723], [0.002, 1.778, -4.72], [-1.541, 4.438, -4.722], [-0.0, 7.105, -4.717], [3.081, 1.774, -4.716], [1.538, 4.446, -4.716], [3.077, 7.105, -2.831], [6.153, 1.776, -2.831], [4.615, 4.441, -2.831], [-3.077, 7.105, -2.831], [0.0, 1.776, -2.831], [-1.538, 4.441, -2.831], [0.0, 7.105, -2.831], [3.077, 1.776, -2.831], [1.538, 4.441, -2.831], [1.538, 6.217, -2.204], [4.615, 0.888, -2.204], [3.077, 3.553, -2.204], [4.615, 6.217, -2.204], [7.692, 0.888, -2.204], [6.153, 3.553, -2.204], [-1.538, 6.217, -2.204], [1.538, 0.888, -2.204], [0.0, 3.553, -2.204], [1.538, 6.217, -0.317], [4.615, 0.888, -0.317], [3.077, 3.553, -0.317], [4.615, 6.217, -0.317], [7.692, 0.888, -0.317], [6.153, 3.553, -0.317], [-1.538, 6.217, -0.317], [1.538, 0.888, -0.317], [0.0, 3.553, -0.317], [0.0, 0.0, 0.314], [7.692, 2.664, 0.314], [6.153, 5.329, 0.314], [-1.538, 7.993, 0.314], [1.538, 2.664, 0.314], [0.0, 5.329, 0.314], [1.538, 7.993, 0.314], [4.615, 2.664, 0.314], [3.077, 5.329, 0.314], [0.0, 0.0, 2.206], [7.692, 2.664, 2.206], [6.153, 5.329, 2.206], [-1.538, 7.993, 2.206], [1.538, 2.664, 2.206], [0.0, 5.329, 2.206], [1.538, 7.993, 2.206], [4.615, 2.664, 2.206], [3.077, 5.329, 2.206], [1.538, 6.217, 2.831], [4.615, 0.888, 2.831], [3.077, 3.553, 2.831], [4.615, 6.217, 2.831], [7.692, 0.888, 2.831], [6.153, 3.553, 2.831], [-1.538, 6.217, 2.831], [1.538, 0.888, 2.831], [0.0, 3.553, 2.831], [1.529, 6.227, 4.725], [4.609, 0.89, 4.725], [3.068, 3.562, 4.723], [4.612, 6.231, 4.714], [7.687, 0.896, 4.71], [6.154, 3.562, 4.72], [-1.542, 6.225, 4.727], [1.533, 0.896, 4.714], [-0.005, 3.562, 4.718], [3.07, 7.119, 5.341], [6.151, 1.782, 5.337], [4.612, 4.456, 5.332], [-3.08, 7.119, 5.35], [-0.007, 1.785, 5.337], [-1.536, 4.453, 5.358], [-0.01, 7.109, 5.371], [3.067, 1.78, 5.344], [1.524, 4.454, 5.354], [6.147, 1.785, 7.215], [3.062, 1.785, 7.227], [4.612, 4.466, 7.203], [-0.012, 1.791, 7.216], [-3.082, 7.128, 7.241], [3.064, 7.126, 7.222], [1.519, 4.463, 7.253], [-0.017, 7.111, 7.296], [-1.537, 4.459, 7.264], [4.606, 2.691, 7.808], [6.14, 5.354, 7.865], [7.682, 2.668, 7.856], [1.521, 2.677, 7.852], [-1.561, 8.018, 7.914], [4.601, 8.014, 7.852], [1.532, 8.011, 7.88], [3.075, 5.35, 7.842], [-0.006, 5.34, 7.943], [4.611, 2.715, 9.666], [6.144, 5.362, 9.752], [1.517, 2.689, 9.729], [7.674, 2.664, 9.745], [-1.56, 8.031, 9.851], [4.595, 8.027, 9.734], [6.146, 0.023, 9.78], [3.08, 5.359, 9.708], [-0.01, 5.341, 9.977], [3.096, 1.885, 10.367], [-1.615, 4.416, 10.381], [-0.007, 1.805, 10.454], [-3.126, 7.117, 10.468], [4.6, 4.466, 10.407], [6.111, 1.81, 10.357], [3.078, 7.113, 10.419], [1.632, 4.432, 10.458], [0.002, 7.196, 10.552], [0.039, -0.287, 12.486], [5.004, 2.48, 12.44], [-0.001, 5.111, 12.539], [6.974, 3.784, 12.716], [2.36, 0.968, 12.7], [-0.175, 2.39, 12.873], [-2.366, 6.282, 13.087], [4.632, -0.241, 12.947], [2.348, 6.407, 12.628], [2.394, 3.634, 12.682], [4.557, 5.155, 12.977], [6.946, 0.944, 13.185], [-1.171, 4.374, 14.818], [1.148, 0.437, 14.96], [3.523, 1.8, 14.804], [1.175, 3.088, 15.01], [-1.129, 7.106, 15.255], [1.152, 5.74, 14.941], [3.629, 4.513, 15.254], [5.802, 0.444, 15.593], [3.513, 7.127, 15.219], [5.828, 3.109, 15.174], [5.969, 5.832, 15.94], [8.164, 1.837, 15.858], [2.326, 1.104, 17.18], [-0.058, 5.148, 17.198], [-0.324, 7.611, 17.857], [2.061, 3.669, 17.241], [2.225, 6.454, 17.521], [4.577, 2.406, 17.467], [4.342, 4.978, 17.816], [6.719, 1.016, 18.01], [4.676, 7.809, 17.519], [6.973, 3.801, 17.524], [-2.538, 6.348, 18.67], [-0.024, 2.453, 18.305], [1.466, 0.76, 19.79], [-0.786, 4.613, 19.798], [1.86, 3.591, 19.86], [-1.041, 7.211, 20.626], [1.313, 6.274, 19.898], [3.929, 1.756, 19.863]]}}], "notes_on_the_results": {"notes": ["the search could add or remove atoms at the chemical potentials given, as if from a reservoir, and the interface energy includes what that gained; had the two crystals been their only source, with pure elements left over, the same cells would give 2.02 J/m², or less if those elements reacted in turn", "in cell 1 the thin contact has sheared, changed its structure or lost its order, as most atoms in its middle have left its crystal's sites, and the interface energy includes what that gained"]}, "run_times": ["structure search with the learned potential PET-MAD (208 atoms): 1,163 s on 16 vCPUs (AMD EPYC).", "r²SCAN relaxation in our DFT code (208 atoms): 562 s on 16 vCPUs (AMD EPYC).", "r²SCAN single point in our DFT code (208 atoms): 999 s on 16 vCPUs (AMD EPYC)."]}